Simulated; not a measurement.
{"series": "Core levels of the products of the adsorption of the compounds MCp(NMe2)3 on bare C54-TiSi₂(001)", "what_changes": "the central atom M", "about": "These values are gathered from the members' own records, and the series may have further members that aren't given here. A pair of members is compared in the methods that have both. The methods disagree on it if two put it in opposite orders, each by more than any stated margin, and it's otherwise too close to tell if one is within that margin. Signs are counted likewise. A percentage is null where the mean size is within the margin. Agreement between methods doesn't show that they're right.", "quantities": [{"quantity": "shift of the named atom's line from the free molecule's, in eV", "methods_and_checks": ["Plane-wave PAW DFT in VASP 6.6.1, as the difference of total energies with and without a core hole, corrected on a surface for the hole's periodic images. Each functional takes the same structure, which r²SCAN+rVV10 in our DFT code relaxed, mostly from a learned potential's proposal. Each element's binding energies are tied to one measured line, so the functionals' agreement on their size shows little, and it's their changes between members that test them. The runs have a frozen core, and on our test molecules r²SCAN's 2p shifts of Al, Si, P and S were on average 6 to 7% larger than all-electron PySCF's, by up to 0.6 eV, and some metals' were off by as large a share or more. A small shift whose initial- and final-state parts nearly cancel can be off by a larger one. A member with unlike atoms of an element gives the sort that its note names. Unless the quantity names an element, that atom can be of another element from one member to the next, as the one that binds comes first. Outside metals each face has its own zero, its vacuum level, so a change of binding energy between faces includes that of their potentials, and spectra wouldn't show it as it stands. Members can differ in their site and coverage, and their own records have the known errors."], "members": [{"member": "TiCp(NMe2)3", "note": "2p3/2 of Ti in C6H18N3Ti, bonded to 3 N and H, and to 2 Si of the surface; counted from free TiCp(NMe2)3's Ti bonded to 3 N and 5 C; its own record has a doubt; its sort is unchecked against measurements. The runs have no spin, and for such a Ti cases with and without spin compare poorly.", "RPBE": -2.42, "PBEsol": -2.22}, {"member": "ZrCp(NMe2)3", "note": "3d5/2 of Zr in C9H17N2Zr, bonded to 2 N and 5 C, and to 2 Si and Ti of the surface; counted from free ZrCp(NMe2)3's Zr bonded to 3 N and 5 C; its sort is unchecked against measurements", "r²SCAN": -1.6, "RPBE": -1.61, "PBEsol": -1.42}, {"member": "HfCp(NMe2)3", "note": "4f7/2 of Hf in C6H18HfN3, bonded to 3 N, and to 2 Si of the surface; counted from free HfCp(NMe2)3's Hf bonded to 3 N and 5 C; its sort is unchecked against measurements", "r²SCAN": -1.83, "RPBE": -1.8, "PBEsol": -1.66}]}, {"quantity": "N 1s binding energy from the Fermi level, in eV", "methods_and_checks": ["Plane-wave PAW DFT in VASP 6.6.1, as the difference of total energies with and without a core hole, corrected on a surface for the hole's periodic images. Each functional takes the same structure, which r²SCAN+rVV10 in our DFT code relaxed, mostly from a learned potential's proposal. Each element's binding energies are tied to one measured line, so the functionals' agreement on their size shows little, and it's their changes between members that test them. The runs have a frozen core, and on our test molecules r²SCAN's 2p shifts of Al, Si, P and S were on average 6 to 7% larger than all-electron PySCF's, by up to 0.6 eV, and some metals' were off by as large a share or more. A small shift whose initial- and final-state parts nearly cancel can be off by a larger one. A member with unlike atoms of an element gives the sort that its note names. Unless the quantity names an element, that atom can be of another element from one member to the next, as the one that binds comes first. Outside metals each face has its own zero, its vacuum level, so a change of binding energy between faces includes that of their potentials, and spectra wouldn't show it as it stands. Members can differ in their site and coverage, and their own records have the known errors."], "members": [{"member": "TiCp(NMe2)3", "note": "1s of N in C6H18N3Ti, bonded to 2 C and Ti, and to Ti of the surface; its sort is unchecked against measurements", "r²SCAN": 398.35, "RPBE": 398.34, "PBEsol": 398.5}, {"member": "ZrCp(NMe2)3", "note": "1s of N in C2H6N, bonded to 2 C, and to Ti of the surface; its sort is unchecked against measurements", "r²SCAN": 397.83, "RPBE": 397.82, "PBEsol": 398.02}, {"member": "HfCp(NMe2)3", "note": "1s of N in C6H18HfN3, bonded to 2 C and Hf, and to Ti of the surface; its sort is unchecked against measurements", "r²SCAN": 398.38, "RPBE": 398.39, "PBEsol": 398.53}], "agreement": {"margin": 0.1, "all methods": {"on_each_member's_sign": {"agree": 3, "disagree": 0}, "on_each_pair's_order": {"agree": 2, "disagree": 0, "too_close_to_tell": 1}}, "RPBE against r²SCAN": {"on_each_member's_sign": {"agree": 3, "disagree": 0}, "on_each_pair's_order": {"agree": 2, "disagree": 0, "too_close_to_tell": 1}, "mean_difference": -0.00333, "mean_absolute_difference_as_percent_of_the_mean_size": 0.0, "mean_absolute_difference_in_changes_between_members_as_percent_of_their_mean_size": 3.6}, "PBEsol against r²SCAN": {"on_each_member's_sign": {"agree": 3, "disagree": 0}, "on_each_pair's_order": {"agree": 2, "disagree": 0, "too_close_to_tell": 1}, "mean_difference": 0.163, "mean_absolute_difference_as_percent_of_the_mean_size": 0.0, "mean_absolute_difference_in_changes_between_members_as_percent_of_their_mean_size": 7.3}}}, {"quantity": "C 1s binding energy from the Fermi level, in eV", "methods_and_checks": ["Plane-wave PAW DFT in VASP 6.6.1, as the difference of total energies with and without a core hole, corrected on a surface for the hole's periodic images. Each functional takes the same structure, which r²SCAN+rVV10 in our DFT code relaxed, mostly from a learned potential's proposal. Each element's binding energies are tied to one measured line, so the functionals' agreement on their size shows little, and it's their changes between members that test them. The runs have a frozen core, and on our test molecules r²SCAN's 2p shifts of Al, Si, P and S were on average 6 to 7% larger than all-electron PySCF's, by up to 0.6 eV, and some metals' were off by as large a share or more. A small shift whose initial- and final-state parts nearly cancel can be off by a larger one. A member with unlike atoms of an element gives the sort that its note names. Unless the quantity names an element, that atom can be of another element from one member to the next, as the one that binds comes first. Outside metals each face has its own zero, its vacuum level, so a change of binding energy between faces includes that of their potentials, and spectra wouldn't show it as it stands. Members can differ in their site and coverage, and their own records have the known errors."], "members": [{"member": "TiCp(NMe2)3", "note": "1s of C in C5H5, bonded to H and 2 C, and to Ti of the surface; its sort is unchecked against measurements", "r²SCAN": 284.45, "RPBE": 284.43, "PBEsol": 284.52}, {"member": "ZrCp(NMe2)3", "note": "1s of C in C2H6N, bonded to 3 H and N; its sort is unchecked against measurements", "r²SCAN": 285.4, "RPBE": 285.35, "PBEsol": 285.35}, {"member": "HfCp(NMe2)3", "note": "1s of C in C5H5, bonded to H and 2 C, and to Ti of the surface; its sort is unchecked against measurements", "r²SCAN": 284.48, "RPBE": 284.44, "PBEsol": 284.52}], "agreement": {"margin": 0.1, "all methods": {"on_each_member's_sign": {"agree": 3, "disagree": 0}, "on_each_pair's_order": {"agree": 2, "disagree": 0, "too_close_to_tell": 1}}, "RPBE against r²SCAN": {"on_each_member's_sign": {"agree": 3, "disagree": 0}, "on_each_pair's_order": {"agree": 2, "disagree": 0, "too_close_to_tell": 1}, "mean_difference": -0.0367, "mean_absolute_difference_as_percent_of_the_mean_size": 0.0, "mean_absolute_difference_in_changes_between_members_as_percent_of_their_mean_size": 3.2}, "PBEsol against r²SCAN": {"on_each_member's_sign": {"agree": 3, "disagree": 0}, "on_each_pair's_order": {"agree": 2, "disagree": 0, "too_close_to_tell": 1}, "mean_difference": 0.02, "mean_absolute_difference_as_percent_of_the_mean_size": 0.0, "mean_absolute_difference_in_changes_between_members_as_percent_of_their_mean_size": 12.6}}}, {"quantity": "shift from the substrate's own line, of a surface atom that the species has changed, in eV", "methods_and_checks": ["Plane-wave PAW DFT in VASP 6.6.1, as the difference of total energies with and without a core hole, corrected on a surface for the hole's periodic images. Each functional takes the same structure, which r²SCAN+rVV10 in our DFT code relaxed, mostly from a learned potential's proposal. Each element's binding energies are tied to one measured line, so the functionals' agreement on their size shows little, and it's their changes between members that test them. The runs have a frozen core, and on our test molecules r²SCAN's 2p shifts of Al, Si, P and S were on average 6 to 7% larger than all-electron PySCF's, by up to 0.6 eV, and some metals' were off by as large a share or more. A small shift whose initial- and final-state parts nearly cancel can be off by a larger one. A member with unlike atoms of an element gives the sort that its note names. Unless the quantity names an element, that atom can be of another element from one member to the next, as the one that binds comes first. Outside metals each face has its own zero, its vacuum level, so a change of binding energy between faces includes that of their potentials, and spectra wouldn't show it as it stands. Members can differ in their site and coverage, and their own records have the known errors."], "members": [{"member": "TiCp(NMe2)3", "note": "2p3/2 of surface Ti bonded to 8 Si, and to N of the species; its sort is unchecked against measurements", "r²SCAN": 0.74, "RPBE": 0.68, "PBEsol": 0.68}, {"member": "ZrCp(NMe2)3", "note": "2p3/2 of surface Ti bonded to 8 Si, and to N and Zr of the species; its sort is unchecked against measurements", "r²SCAN": 0.93, "RPBE": 0.85, "PBEsol": 0.85}, {"member": "HfCp(NMe2)3", "note": "2p3/2 of surface Ti bonded to 7 Si, and to N of the species; its sort is unchecked against measurements", "r²SCAN": 0.71, "RPBE": 0.64, "PBEsol": 0.64}], "agreement": {"margin": 0.1, "all methods": {"on_each_member's_sign": {"agree": 3, "disagree": 0}, "on_each_pair's_order": {"agree": 2, "disagree": 0, "too_close_to_tell": 1}}, "RPBE against r²SCAN": {"on_each_member's_sign": {"agree": 3, "disagree": 0}, "on_each_pair's_order": {"agree": 2, "disagree": 0, "too_close_to_tell": 1}, "mean_difference": -0.07, "mean_absolute_difference_as_percent_of_the_mean_size": 8.8, "mean_absolute_difference_in_changes_between_members_as_percent_of_their_mean_size": 9.1}, "PBEsol against r²SCAN": {"on_each_member's_sign": {"agree": 3, "disagree": 0}, "on_each_pair's_order": {"agree": 2, "disagree": 0, "too_close_to_tell": 1}, "mean_difference": -0.07, "mean_absolute_difference_as_percent_of_the_mean_size": 8.8, "mean_absolute_difference_in_changes_between_members_as_percent_of_their_mean_size": 9.1}}}]}